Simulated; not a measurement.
{"material": "amorphous Ti₅₇Si₂₉Ta₁₄ oxide", "nominal_atomic_percent": {"O": 67.43, "Si": 9.45, "Ta": 4.56, "Ti": 18.57}, "how_its_cells_were_made": "The learned potential PET-MAD-S 1.6 cooled 6 melts of about 100 atoms (starting temperature 3500 to 4200 K) at 78 to 91 K/ps, with its pressure corrected to DFT's, to 45% of their starting temperature, and then to 300 K in a few ps. VASP, in r²SCAN+rVV10 without spin, then relaxed each glass's atoms and volume at 0 K. Springs kept the hot anions from pairing. So fast a quench leaves more disorder than a real glass has, and the composition may really crystallise or unmix.", "cell": "Number 2 of 6. One cell's values scatter about the glass's.", "atoms_in_the_cell": {"O": 69, "Si": 9, "Ta": 6, "Ti": 18}, "structure": {"method": "A learned potential's quench, last relaxed in r²SCAN+rVV10 by our DFT code.", "cubic_cell_side_angstrom": 11.041, "positions_angstrom": {"O": [[5.16, 3.56, 1.57], [9.93, 10.15, 0.98], [2.68, 4.89, 1.88], [7.78, 8.83, 6.51], [2.01, 0.55, 4.68], [1.58, 0.24, 7.19], [8.76, 1.67, 4.72], [1.7, 6.46, 9.81], [5.3, 9.37, 1.83], [3.6, 9.49, 6.31], [8.3, 10.0, 4.28], [2.36, 2.13, 9.41], [6.9, 5.15, 7.87], [7.8, 2.18, 7.23], [9.82, 0.04, 6.62], [3.6, 3.17, 3.64], [4.13, 6.71, 8.88], [1.22, 4.39, 8.17], [9.21, 10.39, 9.42], [9.7, 1.48, 10.92], [9.15, 7.44, 1.27], [0.76, 9.21, 5.16], [9.33, 3.98, 9.75], [8.13, 6.27, 6.13], [0.82, 3.16, 3.23], [2.89, 2.51, 1.01], [0.59, 0.01, 10.07], [4.5, 0.76, 7.52], [3.62, 7.56, 0.74], [10.94, 3.9, 0.78], [5.83, 2.82, 6.14], [5.31, 0.91, 1.17], [10.17, 5.0, 3.18], [6.02, 4.92, 5.14], [2.27, 6.73, 7.15], [8.54, 4.18, 4.71], [6.62, 10.13, 10.76], [6.06, 8.48, 4.55], [7.0, 10.81, 8.21], [10.37, 6.29, 8.56], [9.39, 3.93, 6.97], [4.83, 6.9, 2.93], [10.6, 0.1, 3.63], [6.27, 7.11, 0.82], [4.83, 2.5, 10.23], [0.05, 2.17, 5.42], [0.03, 8.39, 10.42], [7.63, 6.48, 3.49], [7.25, 2.5, 0.21], [1.63, 6.98, 4.03], [3.14, 4.49, 10.34], [10.09, 7.68, 3.92], [3.81, 5.85, 5.1], [6.27, 10.93, 5.59], [8.2, 4.74, 1.2], [10.43, 8.68, 7.68], [2.07, 4.16, 5.48], [2.13, 8.82, 8.63], [4.91, 9.33, 8.89], [7.49, 0.0, 2.06], [0.81, 8.9, 2.44], [10.69, 2.08, 8.21], [4.01, 4.32, 7.41], [10.91, 5.85, 5.67], [5.47, 7.31, 6.74], [7.35, 8.3, 8.9], [0.86, 6.49, 1.27], [3.35, 2.16, 5.82], [9.26, 2.33, 2.37]], "Si": [[6.47, 9.65, 9.25], [3.61, 3.54, 2.08], [5.71, 2.37, 0.56], [7.07, 9.53, 5.21], [6.19, 10.59, 1.22], [0.6, 8.23, 3.87], [5.01, 7.79, 1.57], [3.27, 2.84, 10.5], [10.08, 10.99, 10.65]], "Ta": [[2.86, 5.31, 8.54], [4.24, 3.95, 5.57], [9.04, 3.19, 0.37], [9.28, 6.1, 4.6], [7.4, 4.09, 6.43], [3.71, 8.31, 7.86]], "Ti": [[10.42, 4.55, 8.38], [7.03, 7.06, 7.49], [5.48, 6.73, 4.59], [0.61, 4.75, 2.08], [10.63, 8.44, 1.13], [6.19, 0.99, 7.01], [1.07, 1.08, 8.75], [9.59, 1.94, 6.73], [8.79, 0.4, 3.3], [1.7, 5.97, 5.54], [3.2, 0.24, 6.31], [0.52, 7.75, 8.87], [1.81, 2.46, 4.66], [0.3, 10.95, 5.22], [2.45, 6.24, 0.45], [9.05, 9.73, 7.74], [9.88, 3.04, 3.86], [7.75, 6.4, 1.65]]}}, "density": {"method": "The volume that VASP's r²SCAN+rVV10 gave after the learned potential's quench.", "known_error": "It was 4% from the measured density (root mean square) in 45 oxide glasses and dense films.", "g_per_cm3": 4.08}, "thermal_conductivity": {"method": "Calculated by the harmonic theory of Allen and Feldman, in r²SCAN+rVV10 without spin, by our plane-wave PAW DFT code. That relaxed the cell's atoms again at its volume, to 0.003 eV/Å, and found its force constants by perturbation theory, at 500 eV and Γ. They were interpolated to 4×4×4 wavevectors, with the long-ranged forces of the Born charges. A mode's diffusivity sums its couplings to the others by the heat flux, and we gave that sum's delta function a Gaussian's standard deviation of 1.2 meV, which is four spacings of the lower half of the modes. The modes have Bose–Einstein statistics, and the structure is frozen at every temperature. Anharmonicity, the long free paths of sound waves, any electrons' heat and a film's interfaces are left out.", "known_error": "It usually reads low, and it failed its check on films. For about 55 bulk oxide glasses at room temperature, it gave a median 0.8 of the measured value, and 0.65 to 1.1 for eight in ten. About a quarter of those were measured as diffusivities, which we multiplied by our own heat capacities. For 19 oxide and nitride films the median was 0.8 too, but that range was 0.5 to 1.6, and it predicted the changes between one laboratory's films no better than assuming none. In–Zn and In–Ga–Zn oxides read 0.45 to 0.75, and no oxide of Hf or Zr could be checked. Other temperatures are nearly unchecked, and the cold values can be much lower still, as Si₃N₄'s was at 100 K.", "at_300_k_w_per_m_k": 0.824, "along_x_y_and_z_at_300_k_w_per_m_k": [0.848, 0.874, 0.749], "by_temperature_w_per_m_k": {"100 K": 0.398, "150 K": 0.558, "200 K": 0.674, "250 K": 0.76, "300 K": 0.824, "400 K": 0.909, "500 K": 0.961, "600 K": 0.993}}, "dielectric_response": {"method": "Perturbation theory in r²SCAN+rVV10 by our DFT code, on a shifted 2×2×2 mesh, with the ions' part from the harmonic modes at Γ. One soft mode can dominate that part in a cell.", "known_error": "These weren't themselves checked against measurements. In 356 oxide cells both constants were a median 2% above those of a method in VASP, whose static constant erred by about 25% against measured oxides. That one was 1.6 to 1.8 times too high for five of nine films with much La or Zr, and only 0.4 to 0.6 of the four highest measured constants, those of Nb₂O₅, SrTa₂O₆, LaLuO₃ and a bismuth borate.", "electronic_dielectric_constant": 3.95, "static_dielectric_constant": 15.1, "mean_born_charges_e": {"O": -2.28, "Si": 3.98, "Ta": 6.14, "Ti": 4.69}}, "run_times": ["r²SCAN+rVV10 relaxation, perturbation theory with a field and Allen–Feldman sums in our DFT code (102 atoms): 635 s on 16 vCPUs (AMD EPYC)."]}